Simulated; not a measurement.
{"formula": "Ba4Au3Ge5", "space_group": "P-6m2", "property": "Bader charges", "method": {"name": "r²SCAN, with Bader's analysis of the density", "program": "our DFT code", "known_error": "In our tests on over 100 crystals, our DFT code's and VASP's mean charges of an element differed by 0.01 e in the median, and by about 0.3 e at most, in perchlorates, where our DFT code's match a calculation with all the electrons."}, "notes": ["Sites are numbered by element in the order of the structure's list, and are given only where an element's atoms differ by 0.05 e or more.", "A Bader charge is not an oxidation state: in a salt it's usually smaller, and in an alloy it also counts how the atoms share the space.", "Our own script averages the atoms' charges, and gives any maximum of the density on a bond between two like atoms of a non-metal or metalloid to those atoms.", "Electrons between the atoms, as in an electride, count as an atom's unless the density has a maximum there.", "The values leave out spin–orbit coupling."], "caution": "The crystal's structure or ground state is in some doubt; see the notes after the results.", "structure": {"cell": {"a": 4.464, "c": 19.692}, "sites": [["Ba", "2g", 0, 0, 0.1239], ["Ba", "2g", 0, 0, 0.371], ["Au", "1c", "1/3", "2/3", 0], ["Au", "2i", "2/3", "1/3", 0.2496], ["Ge", "1d", "1/3", "2/3", 0.5], ["Ge", "1e", "2/3", "1/3", 0], ["Ge", "1f", "2/3", "1/3", 0.5], ["Ge", "2h", "1/3", "2/3", 0.2491]], "relaxed_in": "r²SCAN", "starting_structure": "a calculated one, made by putting other elements into a structure from the Materials Project or the Crystallography Open Database and relaxing it with the learned potential PET-OMat"}, "values": {"mean_charges_e": {"Ba": 1.3, "Au": -0.93, "Ge": -0.48}, "charges_of_unlike_sites_e": {"Ge1": -0.59, "Ge2": -0.41, "Ge3": -0.6, "Ge4": -0.41}, "mean_basin_volumes_Å3": {"Ba": 28.1, "Au": 30.1, "Ge": 27.4}}, "ground_state": {"method": "r²SCAN", "program": "our DFT code", "energy_above_hull_meV_per_atom": 69, "magnetic_order": "none"}, "notes_on_the_results": {"notes": ["The remaining notes are on the crystal's structure and ground state.", "No moments are counted, by the atomic spheres and the net moment, but the run that gives the ground state's energy is spin-polarised, which the real crystal may not be. Its spin density's absolute value adds up to 0.06 μB per atom. Other results here may be for a state without spin."]}, "run_times": {"this_property": ["Our DFT code, r²SCAN single point with Bader charges (12 atoms, 363 k-points, spin-polarised): 54 s on 16 vCPUs (AMD EPYC)."]}}